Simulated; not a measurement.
{"formula": "K4ReO4", "space_group": "C2/m", "property": "refractive index and optical absorption", "method": {"name": "r²SCAN by independent particles, moved to HSE06's gap, without excitons, local fields, phonons or spin–orbit coupling", "program": "dft", "known_error": "We have no test on magnets, and in our tests on 54 other crystals with direct gaps over 1.2 eV, it missed the refractive index measured below the gap by 3% on average."}, "notes": ["Spin–orbit coupling, which is left out, may change the gap and this spectrum.", "The onsets share the error of HSE06's gap. In our one test on a magnet of a 4d or 5d metal HSE06's gap was about 2 eV wider than the measured one, and in 44 magnetic insulators of 3d metals it missed by 0.7 eV on average.", "The remaining notes are on the crystal's structure and ground state.", "The magnetic orders were compared without spin–orbit coupling, which is strong on Re, and can change which is lowest.", "r²SCAN can choose the wrong magnetic order, or give one to a crystal that really has none."], "caution": "Some of these results are doubtful; see the notes after them.", "structure": {"cell": {"a": 9.398, "b": 6.255, "c": 6.236, "beta": 106.91}, "sites": [["K", "4i", 0.195, 0, 0.5821], ["K", "4i", 0.3802, 0, 0.1343], ["Re", "2a", 0, 0, 0], ["O", "8j", 0.1098, 0.2095, 0.1979]], "relaxed_in": "r²SCAN", "starting_structure": "a calculated one, made by putting other elements into a structure from the Materials Project or the Crystallography Open Database and relaxing it with the learned potential PET-OMat"}, "values": {"refractive_index_at_long_wavelengths": 1.84, "electronic_permittivity": 3.4, "refractive_index_at_589_nm": 1.87, "refractive_index_at_589_nm_by_polarisation": {"at 6° from a": 1.79, "at 24° from c": 1.88, "at 10° from b": 1.94}, "birefringence_at_long_wavelengths": 0.128, "birefringence_at_589_nm": 0.157, "abbe_number": null, "onset_of_direct_absorption_at_1_per_μm_eV": 1.67, "onset_above_band_gap_eV": 0.1, "onset_of_direct_absorption_at_10_per_μm_eV": 4.91, "direct_absorption_at_589_nm_per_μm": 0.11, "efficiency_of_an_ideal_solar_cell_0.5_μm_thick_by_direct_absorption_percent": 13.0}, "ground_state": {"method": "r²SCAN", "program": "dft", "energy_above_hull_meV_per_atom": 32, "magnetic_order": "antiferromagnetic"}, "notes_on_the_results": {"notes": ["Every transition is moved up by 1.10 eV, which makes the least direct gap 1.66 eV, as in HSE06. The band gap in HSE06 is 1.57 eV, and without phonons nothing is absorbed between the two.", "The transition across r²SCAN's least direct gap is forbidden or nearly so: its Kane energy 2|p|²/m is under 0.01 eV. No transition at that point up to 3.0 eV higher has a mean Kane energy of 1 eV.", "The polarisations' onsets lie close together: their spread, from where one reaches 1 per μm to where all do, is 0.04 eV.", "Up to 9 eV, the mean ε₂, smoothed, has 5 peaks, of which the lowest in energy and the most prominent are 0.53 at 2.6 eV, 0.66 at 4.1 eV, 6.5 at 5.4 eV and 6.8 at 6.2 eV.", "Light of 589 nm lies above the direct gap, so the index there is the real part of a complex one, which we haven't tested and which can change fast with the wavelength. The mean index rises by 0.2246 from 656 to 486 nm, for an Abbe number of 3.9, which doesn't count, since the crystal absorbs at or near those wavelengths.", "Sunlight (AM1.5G) offers 26.6 mA/cm² above the band gap of 1.57 eV, of which a film 500 nm thick on a mirror, with no reflection at its front, absorbs 11.3. With only the radiative loss of a perfect absorber with that gap, a film's efficiency would be 13.0%. That is as uncertain as the absorption near the edge.", "The shift exceeds the gap that it corrects, so the strength of the absorption near the edge is uncertain. Where that absorption is strong, the index is uncertain too, even at long wavelengths. In a magnet one shift for all transitions is crude, and those within an ion's own shell, which colour many such crystals, are missing. If p, d or f levels of Re form a band edge, spin–orbit coupling mixes them, which can brighten a weak or forbidden transition, though not one that parity forbids.", "HSE06 can hold up moments and open a false gap in a compound of a 4d or 5d metal that is really a metal, as many ruthenates and molybdates are.", "The remaining notes are on the crystal's structure and ground state.", "Without a U, the gap in r²SCAN of a compound with moments on an open d shell can be several times too narrow."]}, "run_times": {"this_property": ["HSE06 single point with band energies (18 atoms, 24 k-points, bands at 2 k-points, spin-polarised): 4.5 min on 16 vCPUs (AMD EPYC).", "r²SCAN single point with independent-particle optics, 2 runs (18 atoms, 120 k-points, spin-polarised): 40 s (1 k-point for the optics, 36 empty bands) and 8.1 min (78 empty bands) on 16 vCPUs (AMD EPYC).", "Together these used 3.6 vCPU-hours."]}}